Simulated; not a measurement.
{"formula": "K2As", "space_group": "R-3m", "property": "orbital make-up of the electronic states", "method": {"name": "r²SCAN+rVV10, with Löwdin's projections of the states", "program": "our DFT code", "known_error": "In our tests on 61 crystals, our DFT code and VASP agreed within 0.05 eV on a centre and 1 point on a share nine times in ten, but another choice of orbitals often changes a share by 10 to 60% of itself, and typically moves a centre by 0.1 eV, or by 0.3 for an early metal's d and 0.7 for a metal's p."}, "notes": ["Our DFT code projects the states on free atoms' orbitals, made orthogonal by Löwdin's method, and our own script averages over energy, so counts and shares are approximate.", "A shell's centre is the mean energy of the middle 80% of its filled states, over all its element's atoms, and its marks are the means around their 10% and 90% points. Its count includes its share of the bonds, so a formally empty shell has one too.", "Energies are from the valence-band top, and states are counted down to −17 eV. A shell may have gaps between its marks, so its centre is a mean and needn't be a level. Weight in a distant band can pull a mark far out, and the centre too.", "The shares of the highest filled and the lowest empty state are means over any states that are degenerate with them. Those within 0.3 eV can differ, since a flatter band nearby can outweigh that state."], "caution": "Some of these results are doubtful; see the notes after them.", "structure": {"cell": {"a": 5.578, "c": 21.969}, "sites": [["K", "6c", 0, 0, 0.1416], ["K", "6c", 0, 0, 0.2963], ["As", "6c", 0, 0, 0.4415]], "relaxed_in": "r²SCAN+rVV10", "starting_structure": "a calculated one from the Alexandria database"}, "values": {"filled_shells": {"K 3p": {"electrons_per_atom": 6.0, "centre_eV": -15.18, "lower_mark_eV": -15.5, "upper_mark_eV": -14.8}, "As 4s": {"electrons_per_atom": 1.7, "centre_eV": -9.56, "lower_mark_eV": -10.8, "upper_mark_eV": -8.3}, "As 4p": {"electrons_per_atom": 4.4, "centre_eV": -1.45, "lower_mark_eV": -3.1, "upper_mark_eV": -0.2}}, "shares_within_0.3_eV_of_the_valence_band_top_percent": {"As 4p": 89, "the rest": 11}, "shares_within_0.3_eV_of_the_conduction_band_bottom_percent": {"As 4p": 26, "As 4s": 15, "the rest": 59}, "shares_of_the_highest_filled_state_percent": {"As 4p": 92, "the rest": 8}, "shares_of_the_lowest_empty_state_percent": {"As 4s": 17, "As 4p": 12, "the rest": 70}}, "ground_state": {"method": "r²SCAN+rVV10", "program": "our DFT code", "energy_above_hull_meV_per_atom": 21, "magnetic_order": "none"}, "notes_on_the_results": {"notes": ["The highest energy at which K 3p holds most of the states is −14.71 eV, and the next band begins 3.75 eV above that.", "The rest of the states lies in shells that aren't named, such as most elements' outer s, or in no orbital, as between the atoms. At the conduction-band bottom it is so large that the named shells are a poor description. Most metals' empty p shells aren't projected on, so their neighbours' counts and shares take in part of that weight.", "The remaining notes are on the crystal's structure and ground state.", "In r²SCAN+rVV10, a gap as narrow as this crystal's is often half the real one, or less."]}, "run_times": {"this_property": ["Our DFT code, r²SCAN+rVV10 single point with density of states (6 atoms, 6×6×6 k-mesh, 12×12×12 k-mesh for the density of states): 20 s on 16 vCPUs (Intel Xeon)."]}}